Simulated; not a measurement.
{"series": "β-Hydride elimination from OEt in MCl2(OEt), in the gas", "what_changes": "the central atom, M", "about": "These values are gathered from the members' own records, and the series may have further members that aren't given here. A pair of members is compared in the methods that have both. The methods disagree on it if two put it in opposite orders, each by more than any stated margin, and it's otherwise too close to tell if one is within that margin. Signs are counted likewise. A percentage is null where the mean size is within the margin. Agreement between methods doesn't show that they're right.", "quantities": [{"quantity": "the reaction's enthalpy at 298 K, in kJ/mol", "methods_and_checks": ["Single points, in Gaussian bases, on PBE0-D3(BJ) structures, with shared vibrational and spin–orbit terms. CCSD(T) is in a triple-zeta basis, with MP2's correction to quadruple zeta. A member may never have been made. The check that follows covers only the members that are marked as within it. On 16 measured enthalpies of reductive elimination (of H2, CH4, SiH4 or a halogen, mostly from groups 13 and 14), ωB97M-V is off by a mean of 11 kJ/mol (3.7%), and passes the marks that were set beforehand."], "members": [{"member": "BCl2(OEt)", "ωB97M-V": 201.4, "PBE0-D3(BJ)": 206.1, "r²SCAN-D4": 203.0, "ωB97M(2)": 200.2, "CCSD(T)": 200.0}, {"member": "AlCl2(OEt)", "ωB97M-V": 188.5, "PBE0-D3(BJ)": 192.2, "r²SCAN-D4": 193.6, "ωB97M(2)": 187.7, "CCSD(T)": 192.4}, {"member": "InCl2(OEt)", "ωB97M-V": 69.1, "PBE0-D3(BJ)": 76.1, "r²SCAN-D4": 77.2, "ωB97M(2)": 75.3, "CCSD(T)": 76.1}], "agreement": {"margin": 4.0, "all methods": {"on_each_member's_sign": {"agree": 3, "disagree": 0}, "on_each_pair's_order": {"agree": 3, "disagree": 0}}, "PBE0-D3(BJ) against ωB97M-V": {"on_each_member's_sign": {"agree": 3, "disagree": 0}, "on_each_pair's_order": {"agree": 3, "disagree": 0}, "mean_difference": 5.13, "mean_absolute_difference_as_percent_of_the_mean_size": 3.4, "mean_absolute_difference_in_changes_between_members_as_percent_of_their_mean_size": 2.5}, "r²SCAN-D4 against ωB97M-V": {"on_each_member's_sign": {"agree": 3, "disagree": 0}, "on_each_pair's_order": {"agree": 3, "disagree": 0}, "mean_difference": 4.93, "mean_absolute_difference_as_percent_of_the_mean_size": 3.2, "mean_absolute_difference_in_changes_between_members_as_percent_of_their_mean_size": 4.9}, "ωB97M(2) against ωB97M-V": {"on_each_member's_sign": {"agree": 3, "disagree": 0}, "on_each_pair's_order": {"agree": 3, "disagree": 0}, "mean_difference": 1.4, "mean_absolute_difference_as_percent_of_the_mean_size": 1.8, "mean_absolute_difference_in_changes_between_members_as_percent_of_their_mean_size": 5.6}, "CCSD(T) against ωB97M-V": {"on_each_member's_sign": {"agree": 3, "disagree": 0}, "on_each_pair's_order": {"agree": 3, "disagree": 0}, "mean_difference": 3.17, "mean_absolute_difference_as_percent_of_the_mean_size": 2.7, "mean_absolute_difference_in_changes_between_members_as_percent_of_their_mean_size": 6.3}}}, {"quantity": "the saddle point's enthalpy over the separate reactants at 298 K, in kJ/mol", "methods_and_checks": ["Single points, in Gaussian bases, on PBE0-D3(BJ) structures, with shared vibrational and spin–orbit terms. CCSD(T) is in a triple-zeta basis, with MP2's correction to quadruple zeta. A member may never have been made. The check that follows covers only the members that are marked as within it. A check on 9 measured activation energies (of β-hydride elimination from alkyls of B, Al and Ga, and of the decay of SiH4, Si2H6 and GeH4) missed its marks, as only 5 gave a saddle in PBE0. With ωB97M-V added for such saddles, 9 of the same cases give one, and ωB97M-V is off by a mean of 10 kJ/mol (6.3%), and most on Si2H6, whose saddle lies under its products. Its changes between like molecules are 83% off, and too few are clear for a verdict."], "members": [{"member": "BCl2(OEt)", "ωB97M-V": 235.3, "PBE0-D3(BJ)": 230.1, "r²SCAN-D4": 225.9, "ωB97M(2)": 239.5, "CCSD(T)": 243.6}, {"member": "AlCl2(OEt)", "note": "In enthalpy the saddle lies below the separate products, so parting those takes more than this barrier.", "ωB97M-V": 142.1, "PBE0-D3(BJ)": 138.2, "r²SCAN-D4": 130.4, "ωB97M(2)": 145.8, "CCSD(T)": 150.6}, {"member": "InCl2(OEt)", "ωB97M-V": 116.4, "PBE0-D3(BJ)": 114.1, "r²SCAN-D4": 106.4, "ωB97M(2)": 120.4, "CCSD(T)": 122.2}], "agreement": {"margin": 4.0, "all methods": {"on_each_member's_sign": {"agree": 3, "disagree": 0}, "on_each_pair's_order": {"agree": 3, "disagree": 0}}, "PBE0-D3(BJ) against ωB97M-V": {"on_each_member's_sign": {"agree": 3, "disagree": 0}, "on_each_pair's_order": {"agree": 3, "disagree": 0}, "mean_difference": -3.8, "mean_absolute_difference_as_percent_of_the_mean_size": 2.3, "mean_absolute_difference_in_changes_between_members_as_percent_of_their_mean_size": 2.4}, "r²SCAN-D4 against ωB97M-V": {"on_each_member's_sign": {"agree": 3, "disagree": 0}, "on_each_pair's_order": {"agree": 3, "disagree": 0}, "mean_difference": -10.4, "mean_absolute_difference_as_percent_of_the_mean_size": 6.3, "mean_absolute_difference_in_changes_between_members_as_percent_of_their_mean_size": 1.9}, "ωB97M(2) against ωB97M-V": {"on_each_member's_sign": {"agree": 3, "disagree": 0}, "on_each_pair's_order": {"agree": 3, "disagree": 0}, "mean_difference": 3.97, "mean_absolute_difference_as_percent_of_the_mean_size": 2.4, "mean_absolute_difference_in_changes_between_members_as_percent_of_their_mean_size": 0.4}, "CCSD(T) against ωB97M-V": {"on_each_member's_sign": {"agree": 3, "disagree": 0}, "on_each_pair's_order": {"agree": 3, "disagree": 0}, "mean_difference": 7.53, "mean_absolute_difference_as_percent_of_the_mean_size": 4.6, "mean_absolute_difference_in_changes_between_members_as_percent_of_their_mean_size": 2.3}}}]}